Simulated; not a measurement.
{"formula": "HfNF", "space_group": "P2_1/c", "property": "Bader charges", "method": {"name": "r²SCAN, with Bader's analysis of the density", "program": "our DFT code", "known_error": "In our tests on over 100 crystals, our DFT code's and VASP's mean charges of an element differed by 0.01 e in the median, and by about 0.3 e at most, in perchlorates, where our DFT code's match a calculation with all the electrons."}, "notes": ["A Bader charge is not an oxidation state: in a salt it's usually smaller, and in an alloy it also counts how the atoms share the space.", "Our own script averages the atoms' charges, and gives any maximum of the density on a bond between two like atoms of a non-metal or metalloid to those atoms.", "The values leave out spin–orbit coupling.", "The remaining notes are on the crystal's structure and ground state.", "The gap in r²SCAN is typically 20 to 30% too narrow, by our tests."], "values": {"mean_charges_e": {"Hf": 2.55, "N": -1.73, "F": -0.82}, "mean_basin_volumes_Å3": {"Hf": 10.6, "N": 13.5, "F": 13.1}}, "structure": {"cell": {"a": 5.315, "b": 5.29, "c": 5.367, "beta": 99.92}, "sites": [["Hf", "4e", 0.1781, 0.0198, 0.2843], ["N", "4e", 0.0378, 0.747, 0.5086], ["F", "4e", 0.4518, 0.1658, 0.6632]], "relaxed_in": "r²SCAN", "starting_structure": "a calculated one, made by putting other elements into a structure from the Materials Project or the Crystallography Open Database and relaxing it with the learned potential PET-OMat"}, "ground_state": {"method": "r²SCAN", "program": "our DFT code", "energy_above_hull_meV_per_atom": 0, "magnetic_order": "none"}, "run_times": {"this_property": ["Our DFT code, r²SCAN single point with Bader charges (12 atoms, 240 k-points): 25 s on 4 vCPUs (AMD EPYC)."]}}